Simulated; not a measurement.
{"formula": "TiIrCuAl", "space_group": "F-43m", "property": "relaxed structure and formation energy", "method": {"name": "r²SCAN", "program": "dft", "known_error": "On alloys and other crystals with few anions or none in our tests, it missed measured formation enthalpies by 0.05 eV per atom and volumes by 1.5% on average. Its competing phases and elements may have used any of our builds. Put on one zero, their energies agreed within 0.13 meV per atom in nine of ten, but about one magnetic run in fifty ended in another state."}, "notes": ["A learned potential took the relaxation's first steps, and DFT finished it. No distortion of lower symmetry was looked for, except any that an order of spins or orbitals brings, so the crystal may be unstable against one.", "The values with spin–orbit coupling rest on a further run, with no atom moved. All the others leave it out.", "The hull is built from a list of measured and predicted phases of these elements, in the same method. Most of those were relaxed by a learned potential and then loosely by DFT, which in a few left the potential's cell as it was.", "In our tests the cohesive energies of 22 transition metals missed by 0.4 eV per atom on average, and a compound carries its elements' errors in proportion.", "The states at the Fermi level are averaged over about 0.1 eV.", "The formation energy is relative to ω-Ti (lower in r²SCAN than its usual form), fcc Ir, fcc Cu and fcc Al.", "Our list of phases has no other structure of this formula, so none was compared."], "structure": {"cell": {"a": 6.061}, "sites": [["Ti", "4a", 0, 0, 0], ["Ir", "4c", 0.25, 0.25, 0.25], ["Cu", "4d", 0.75, 0.75, 0.75], ["Al", "4b", 0.5, 0.5, 0.5]], "relaxed_in": "r²SCAN", "before_relaxation": {"source": "a calculated one from the Open Quantum Materials Database", "space_group": "F-43m", "cell": {"a": 6.093}, "sites": [["Ti", "4a", 0, 0, 0], ["Ir", "4c", 0.25, 0.25, 0.25], ["Cu", "4d", 0.75, 0.75, 0.75], ["Al", "4b", 0.5, 0.5, 0.5]]}}, "values": {"formation_energy_eV_per_atom": -0.721, "energy_above_hull_meV_per_atom": 8, "cohesive_energy_eV_per_atom": 5.54, "band_gap_eV": 0.0, "states_at_fermi_level_per_eV_per_atom": 0.84, "unenhanced_sommerfeld_coefficient_mJ_per_K2_per_mol_of_atoms": 1.97, "density_g_per_cm3": 9.86, "volume_Å3_per_atom": 13.92, "magnetic_order": "none", "formation_energy_with_spin_orbit_eV_per_atom": -0.715, "band_gap_with_spin_orbit_eV": 0.0, "states_at_fermi_level_with_spin_orbit_per_eV_per_atom": 0.84, "dimensions_of_bonding": 3, "is_polar": false, "nearest_neighbours_Å": {"Ir–Al": 2.62, "Ti–Cu": 2.62, "Ti–Ir": 2.62}, "neighbours": {"Ti": "4 Ir at 2.62 Å, 4 Cu at 2.62 Å and 6 Al at 3.03 Å", "Ir": "4 Ti at 2.62 Å, 4 Al at 2.62 Å and 6 Cu at 3.03 Å", "Cu": "4 Ti at 2.62 Å, 4 Al at 2.62 Å and 6 Ir at 3.03 Å", "Al": "4 Ir at 2.62 Å, 4 Cu at 2.62 Å and 6 Ti at 3.03 Å"}, "lowest_mixture_of_other_formulas": [{"formula": "Ti13Ir8Al9", "space_group": "R3m", "share_of_atoms": 0.417, "formation_energy_eV_per_atom": -0.921, "structure_is_by_analogy": true}, {"formula": "Ir2TiAl", "space_group": "I4/mmm", "share_of_atoms": 0.278, "formation_energy_eV_per_atom": -1.078, "structure_is_from": "OQMD"}, {"formula": "Cu5Al", "space_group": "P-62m", "share_of_atoms": 0.233, "formation_energy_eV_per_atom": -0.137, "structure_is_from": "Alexandria"}, {"formula": "Cu10Al3", "space_group": "P6_3/m", "share_of_atoms": 0.072, "formation_energy_eV_per_atom": -0.188, "structure_is_by_analogy": true}], "energy_above_that_mixture_meV_per_atom": 8}, "notes_on_the_results": {"notes": ["No lower state came from starting with parallel or opposed spins."]}, "run_times": {"relaxation_and_ground_state": ["The learned potential PET-MAD, first guess at the structure, which DFT may not use (4 atoms): 15 s on 4 vCPUs (AMD EPYC).", "r²SCAN single point, 11 runs: from 5 s (4 atoms, 6×6×6 k-mesh, spin-polarised) to 15 s (8 atoms, 256 k-points, spin-polarised, light settings) on 4 vCPUs (AMD EPYC), summing to 99 s.", "r²SCAN relaxation, 2 runs (4 atoms): 9 s (9×9×9 k-mesh, 5 steps) and 15 s (16×16×16 k-mesh, 4 steps) on 4 vCPUs (AMD EPYC).", "r²SCAN single point with band energies (4 atoms, 9×9×9 k-mesh, bands at 132 k-points): 6 s on 4 vCPUs (AMD EPYC).", "r²SCAN single point with density of states (4 atoms, 14×14×14 k-mesh): 10 s on 4 vCPUs (AMD EPYC).", "r²SCAN+SOC single point with density of states (4 atoms, 14×14×14 k-mesh): 10 s on 16 vCPUs (AMD EPYC).", "Together these used 13 vCPU-minutes."]}}